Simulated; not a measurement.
{"step": "SiH3CH3* → CH3* + SiH3*", "covered_by": "Br*, 10 in the cell, or 6.5 a nm²", "face": "NbSi₂(10-12)", "about": "Part of a network of reactions for the thermal atomic layer deposition of NbSi2 on itself. The slab was cut from the crystal at rev-vdW-DF2's lattice (a = 4.810, c = 6.607 Å), and is 7.6 Å thick, with its lowest 52% of atoms held and Si outermost. In rev-vdW-DF2 it had the lowest surface energy, by only 1 to 3%, of 24 endings of 6 low-index faces that aren't polar, each in its smallest cell, at chemical potentials midway between those of the film's equilibria with its two neighbouring solids. In rev-vdW-DF2's tests of this slab with Cl, CO and an adatom, a finer k-mesh than the energies' moved an energy of adsorption by up to 0.006 eV (0.5%), a wider cell (where the site was the same) by 0.01 eV (1.0%), and more held layers by 0.03 eV (2.5%), where the percentages are of those energies' mean size.", "method": "Plane-wave PAW DFT in our DFT code. rev-vdW-DF2 made the structures and vibrations, from starts that learned potentials proposed, and r²SCAN+rVV10, optB88-vdW and RPBE are single points on those structures. optB88-vdW is close kin to rev-vdW-DF2, so their agreement shows little. RPBE has no dispersion, so it binds large fragments too weakly, to the slab and to each other. A star marks what is adsorbed. Energies are electronic, with no zero-point energy unless they say so. PET-MAD ran with D3 dispersion. The slab is Nb27Si60, with its lowest 45 atoms held, in a cell of 1.53 nm² by 25 Å, with a dipole correction. Its k-mesh is 2×2 shifted for structures and 3×3 shifted for energies, which are extrapolated from a Gaussian smearing of 0.2 eV. Each energy had a search for lower electronic states. rev-vdW-DF2's also tested for a magnet, and the other methods have spin only where it found one. In a bond or a structure the slab's atoms are marked (s) and the layer's (l), and z is from the slab's highest atom under the layer alone. Atoms count as bonded within 1.22 times the sum of their covalent radii plus 0.1 Å, and hollows of different stacking aren't told apart. Wavenumbers are with the slab held still, so by the reduced mass the stretch of a bond to one of its atoms is too low, by up to about half where that atom is much the lighter. The layer is held still too, so the stretch of a heavy atom's bond to one of its light atoms can be several times too low. The layer's copies are spectators, and whatever the equation names is added to them. Every structure has that same count, which stay whole on the slab but are arranged anew, and its energy is taken against the layer alone, as its own search arranged it, which needn't be the lowest way. What is added can squeeze the spectators into the rest of a small cell, which can cost more than on a wide face at this coverage. Only a metal atom that is added, bare or in a complex, may bond to spectators, and not if one of its ligands is their like. Any other bond to one counts as another species, and so as another step. Whether such a layer would form, or last at a process's temperature, isn't tested here. Each reactant and product is at its lowest found, in a cell of its own with the whole layer. But SiH3CH3* was sought by landing the free molecule, so a lower form may lie behind a barrier. A path may pass through such a form, and the values still count from the given one.", "the_layer_alone_in_rev-vdW-DF2": {"copies_by_their_bonds": {"Br to 1 Nb and 1 Si": 6, "Br to 1 Si": 3, "Br to 1 Nb and 2 Si": 1}, "it_rebuilds_the_face": "It moves atoms of the slab by up to about 1.2 Å."}, "search": "The learned potential PET-MAD began 18 scans and 40 guesses with the bonds half made, tried tops in 112 further arrangements of the spectators, and refined the lowest. A further search put DFT's top on the clean face among the spectators. DFT tried only the lowest few paths, and a lower one may exist. Moves between sites, of the spectators too, are taken to be faster than the step.", "known_errors": ["Against 15 barriers of small molecules on Ru, Rh, Ir and NiAl, derived from measurements (three are those of functionals that match molecular beams, one of them RPBE), the mean absolute error was 0.41 eV (46% of the mean size) in rev-vdW-DF2, 0.50 (55%) in r²SCAN+rVV10, 0.35 (39%) in optB88-vdW and 0.16 (18%) in RPBE. On average rev-vdW-DF2 put the 7 from the gas 0.56 eV (77%) too low, the 5 splittings on the surface 0.29 eV (31%) too low and the 3 recombinations 0.28 eV (22%) too high. In rev-vdW-DF2, 29 differences between them of over 0.2 eV (0.87 on average) were 58% off, and 86% had the right sign. So rev-vdW-DF2 missed our pass mark (0.2 eV and 25%, with differences under 50% off and 85% right in sign). RPBE met it. Trends between faces are barely tested. No measured case had a halogen, a precursor or a large ligand, or was on Mo or a silicide.", "That check is of clean faces. Among spectators only two values were checked, water's binding among O on Ru and CO's barrier to burning among O on Rh (with 0.44 of a layer, against the measured 0.5), and the mean absolute error was 0.18 eV (20% of the mean size) in rev-vdW-DF2, 0.33 (37%) in r²SCAN+rVV10, 0.18 (21%) in optB88-vdW and 0.27 (30%) in RPBE. These are too few for a pass.", "A lower arrangement may exist. A fragment that is no step's reactant has seldom had such a start.", "Of 161 random states and tops on covered faces, a search twice as long from another seed found one lower by over 0.1 eV for 29 (18%), by 1.12 eV at most, and only a higher one for 25. It found one for 1 of the 2 that had none.", "In 14 random cases with no spin in the narrower cells, VASP's r²SCAN+rVV10 gave the saddles' heights over their two ends within 0.008 eV of this program's on average (1.0% of their mean size), and 0.04 eV at worst."], "outcome": "The top is a saddle that was converged on DFT's forces, with a negative curvature along its mode. DFT relaxations from its two sides gave the structures before and after it. Those could stop at 0.05 eV/Å, so either may be a shelf and no true minimum.", "top_above_the_reactants_eV": {"covered": {"r²SCAN+rVV10": 1.84, "optB88-vdW": 1.91, "RPBE": 2.41}, "clean": {"rev-vdW-DF2": 1.22, "r²SCAN+rVV10": 1.28, "optB88-vdW": 1.29, "RPBE": 1.31}}, "top_above_the_free_molecule_eV": {"covered": {"r²SCAN+rVV10": 1.55, "optB88-vdW": 1.53, "RPBE": 2.6, "signs": "agree"}, "clean": {"rev-vdW-DF2": 0.37, "r²SCAN+rVV10": 0.37, "optB88-vdW": 0.59, "RPBE": 1.21}}, "top_above_the_products_eV": {"covered": {"r²SCAN+rVV10": 1.58, "optB88-vdW": 1.58, "RPBE": 1.39}, "clean": {"rev-vdW-DF2": 1.62, "r²SCAN+rVV10": 1.78, "optB88-vdW": 1.75, "RPBE": 1.6}}, "reaction_energy_eV": {"covered": {"rev-vdW-DF2": 0.17, "r²SCAN+rVV10": 0.26, "optB88-vdW": 0.33, "RPBE": 1.02, "range": "0.85 eV, 191% of their mean size (0.16 eV without RPBE)", "signs": "agree"}, "clean": {"rev-vdW-DF2": -0.4, "r²SCAN+rVV10": -0.5, "optB88-vdW": -0.46, "RPBE": -0.29}}, "rise_of_the_top_from_the_clean_face_eV": {"r²SCAN+rVV10": 1.18, "optB88-vdW": 0.95, "RPBE": 1.39, "signs": "agree"}, "rates": {"about": "By transition-state theory, at kT/h over the highest in free energy of the top and the two sides, with no tunnelling, diffusion or count of equivalent paths. Where two fragments meet, a constant is per site, and is to be multiplied by both coverages. The adsorbate's atoms vibrate harmonically on a rigid slab, with imaginary modes and those under 50 cm⁻¹ raised to that, which understates the entropy of what is loosely bound. They leave out the layer's own vibrations and the entropy of its arrangements.", "°C": [200, 300, 400], "forward": {"rev-vdW-DF2_zero_point_change_to_the_top_eV": -0.08, "rev-vdW-DF2_prefactor_over_the_top_at_300_°C_per_s": "2.3e+10", "log10_rate_constant_per_s": {"rev-vdW-DF2": [-7.2, -4.2, -2.1], "r²SCAN+rVV10": [-8.4, -5.1, -2.9], "optB88-vdW": [-9.1, -5.7, -3.4], "RPBE": [-14.4, -10.1, -7.1], "range": [7.2, 5.9, 5.0], "range_without_RPBE": [1.9, 1.5, 1.3]}}, "backward": {"rev-vdW-DF2_zero_point_change_to_the_top_eV": -0.06, "rev-vdW-DF2_prefactor_over_the_top_at_300_°C_per_s": "5.0e+12", "log10_rate_constant_per_s": {"rev-vdW-DF2": [-3.3, -0.5, 1.5], "r²SCAN+rVV10": [-3.5, -0.7, 1.4], "optB88-vdW": [-3.5, -0.6, 1.4], "RPBE": [-1.5, 1.0, 2.8], "range": [2.0, 1.7, 1.4], "range_without_RPBE": [0.2, 0.2, 0.1]}}, "from_the_gas": {"about": "Of an ideal gas that is trapped at every collision, and then either leaves or takes this step, on 15 sites a nm². It assumes a free way to where the path begins, which may be a ready hole in the layer, so the real chance may be orders of magnitude lower.", "collisions_per_site_and_s_at_10_Pa": [12000.0, 11000.0, 10000.0], "log10_chance_per_collision_if_the_way_in_is_free": {"rev-vdW-DF2": [-19.8, -17.1, -15.2], "r²SCAN+rVV10": [-20.9, -18.0, -15.9], "optB88-vdW": [-20.7, -17.8, -15.8], "RPBE": [-32.1, -27.2, -23.8], "range": [12.3, 10.1, 8.6], "range_without_RPBE": [1.1, 0.9, 0.7]}}}, "in_rev-vdW-DF2": {"apart": {"SiH3CH3*": "it lies clear of the slab", "CH3*": "C to 1 Si", "SiH3*": "Si to 2 Nb and 1 Si; H to 1 Nb"}, "along_the_path": {"before": {"eV_against_the_top_on_the_structures_mesh": -0.45, "parting_C1–Si5_Å": 1.9, "bonded": "Si to 2 Nb and 1 Si; H to 1 Nb (×2)"}, "top": {"eV_against_the_top_on_the_structures_mesh": 0.0, "parting_C1–Si5_Å": 2.11, "bonded": "C to 1 Si; Si to 2 Nb and 2 Si; H to 1 Nb (×2)"}, "after": {"eV_against_the_top_on_the_structures_mesh": -0.65, "parting_C1–Si5_Å": 3.22, "bonded": "C to 1 Si; Si to 2 Nb and 1 Si; H to 1 Nb (×2)"}}, "at_the_top": {"bonds_to_the_slab_Å": {"C1–Si(s)": [2.19], "Si5–Nb(s)": [2.53, 2.84], "Si5–Si(s)": [2.64, 2.83], "H6–Nb(s)": [1.87], "H8–Nb(s)": [1.96]}, "own_bonds_Å": {"C1–H2": 1.1, "C1–H3": 1.11, "C1–H4": 1.1, "C1–Si5": 2.11, "Si5–H7": 1.49, "Si5–H8": 1.66}, "bader_charge_e": -0.5, "bader_charges_e": {"C1": -0.84, "H2": 0.07, "H3": 0.08, "H4": 0.1, "Si5": 1.75, "H6": -0.48, "H7": -0.61, "H8": -0.58}, "work_function_eV": {"the_layer_alone": 4.99, "with_it": 5.17}, "wavenumbers_cm-1": "222i 151 165 180 239 298 373 459 510 564 704 712 802 1034 1196 1275 1306 1345 1365 1539 2159 2875 2913 2994", "to_the_nearest_spectators_Å": ["H4–Br(l) 2.53", "H2–Br(l) 2.86", "H3–Br(l) 2.90"], "structure_Å": "C1 0.00 0.00 1.30; H2 0.41 -0.78 1.96; H3 0.75 0.81 1.28; H4 -0.86 0.52 1.75; Si5 -1.29 -1.33 0.28; H6 -0.18 -2.65 0.33; H7 -1.94 -1.71 1.57; H8 -2.51 -0.39 -0.34; Si(s) 0.72 0.01 -0.77; Nb(s) -3.13 -1.42 -1.88; Nb(s) -0.07 -2.60 -1.53; Si(s) -2.45 -3.65 -0.85; Br(l) -3.10 1.62 1.31; Br(l) 2.27 -2.96 2.04; Br(l) 3.24 2.28 0.98"}}, "notes": ["SiH3CH3* is bound differently on the clean face (Si to 2 Nb and 1 Si; H to 1 Nb (×2)), so the two faces' values are of unlike states.", "In RPBE the reactant lies above the free molecule at this structure, so barriers and rates from that state mean little there."], "doubts": ["Some of these results are doubtful; see the notes after them."], "notes_on_the_results": {"doubts": ["SiH3CH3*, with the layer, moves an atom of the slab by about 1.21 Å, so it doesn't simply lie on the face as that was cut.", "In rev-vdW-DF2 1 of 5 starts of SiH3CH3* didn't stay as they were. The lowest of those became SiH2CH3* + H*, 0.99 eV above the given state, which may be short-lived.", "CH3*, with the layer, moves an atom of the slab by about 1.2 Å, so it doesn't simply lie on the face as that was cut.", "SiH3*, with the layer, moves an atom of the slab by about 1.22 Å, so it doesn't simply lie on the face as that was cut.", "The top, with the layer, moves an atom of the slab by about 1.4 Å, so it doesn't simply lie on the face as that was cut."]}, "run_times": ["a search for a fragment's layers with the learned potential PET-MAD (109 atoms): 3,248 s on 16 vCPUs (AMD EPYC).", "anneals by molecular dynamics, and relaxations with a learned potential, and not DFT (97 atoms): 101 s on one shared H100.", "relaxations with a learned potential, and not DFT (97 atoms): 2 s on one shared H100.", "rev-vdW-DF2 relaxation of a slab in our DFT code, 5 runs (97 atoms): 84 to 245 s each on 16 vCPUs (AMD EPYC, Intel Xeon).", "rev-vdW-DF2 single point on a slab in our DFT code, with a search for lower electronic states, 3 runs (97 to 105 atoms): 35 to 302 s each on 16 vCPUs (AMD EPYC).", "a search for a fragment's poses with the learned potential PET-MAD (95 atoms): 298 s on 16 vCPUs (Intel Xeon).", "a search for a step's saddles with the learned potential PET-MAD, 3 runs (95 to 105 atoms): 929 to 1,872 s each on 16 vCPUs (Intel Xeon).", "a search for a fragment's poses among spectators with the learned potential PET-MAD (105 atoms): 1,272 s on 16 vCPUs (AMD EPYC).", "rev-vdW-DF2 search for a saddle and its ends in our DFT code, with the learned potential PET-MAD choosing the steps (105 atoms): 886 s on 16 vCPUs (AMD EPYC).", "r²SCAN+rVV10 single point on a slab in our DFT code, with a search for lower electronic states, 2 runs (97 to 105 atoms): 182 to 353 s each on 16 vCPUs (AMD EPYC, Intel Xeon).", "optB88-vdW single point on a slab in our DFT code, with a search for lower electronic states, 2 runs (97 to 105 atoms): 50 to 83 s each on 16 vCPUs (AMD EPYC, Intel Xeon).", "RPBE single point on a slab in our DFT code, with a search for lower electronic states, 2 runs (97 to 105 atoms): 42 to 58 s each on 16 vCPUs (AMD EPYC).", "rev-vdW-DF2 force constants of an adsorbate by finite differences in our DFT code, 2 runs (105 atoms): 374 to 656 s each on 16 vCPUs (AMD EPYC)."]}